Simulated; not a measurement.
{"formula": "Rb2ZrF6", "space_group": "P-3m1", "property": "orbital make-up of the electronic states", "method": {"name": "r²SCAN, with Löwdin's projections of the states", "program": "our DFT code", "known_error": "In our tests on 61 crystals, our DFT code and VASP agreed within 0.05 eV on a centre and 1 point on a share nine times in ten, but another choice of orbitals often changes a share by 10 to 60% of itself, and typically moves a centre by 0.1 eV, or by 0.3 for an early metal's d and 0.7 for a metal's p."}, "notes": ["Our DFT code projects the states on free atoms' orbitals, made orthogonal by Löwdin's method, and our own script averages over energy, so counts and shares are approximate.", "A shell's centre is the mean energy of the middle 80% of its filled states, over all its element's atoms, and its marks are the means around their 10% and 90% points. Its count includes its share of the bonds, so a formally empty shell has one too.", "What a shell has below the lowest energy that is counted, as in the 2s bands of N, O and F, is left out, so its count can be short.", "Energies are from the valence-band top, and states are counted down to −12 eV, or −17 for Rb 4p. A shell may have gaps between its marks, so its centre is a mean and needn't be a level. Weight in a distant band can pull a mark far out, and the centre too.", "The shares of the highest filled and the lowest empty state are means over any states that are degenerate with them. Those within 0.3 eV can differ, since a flatter band nearby can outweigh that state.", "The rest of the states lies in shells that aren't named, such as most elements' outer s, or in no orbital, as between the atoms. Most metals' empty p shells aren't projected on, so their neighbours' counts and shares take in part of that weight.", "These states are calculated without spin–orbit coupling, which would split Rb 4p.", "The remaining notes are on the crystal's structure and ground state.", "The gap of a halide in r²SCAN is typically 25 to 35% too narrow, by our tests."], "values": {"filled_shells": {"Rb 4p": {"electrons_per_atom": 6.0, "centre_eV": -6.25, "lower_mark_eV": -6.4, "upper_mark_eV": -6.0}, "Zr 4d": {"electrons_per_atom": 1.5, "centre_eV": -1.93, "lower_mark_eV": -2.4, "upper_mark_eV": -1.5}, "F 2p": {"electrons_per_atom": 5.6, "centre_eV": -0.87, "lower_mark_eV": -2.1, "upper_mark_eV": -0.1}}, "shares_within_0.3_eV_of_the_valence_band_top_percent": {"F 2p": 99, "the rest": 1}, "shares_within_0.3_eV_of_the_conduction_band_bottom_percent": {"Zr 4d": 81, "F 2p": 15, "the rest": 4}, "shares_of_the_highest_filled_state_percent": {"F 2p": 100}, "shares_of_the_lowest_empty_state_percent": {"Zr 4d": 74, "F 2p": 15, "the rest": 10}}, "structure": {"cell": {"a": 6.124, "c": 4.766}, "sites": [["Rb", "2d", "1/3", "2/3", 0.3019], ["Zr", "1a", 0, 0, 0], ["F", "6i", 0.1592, 0.8408, 0.7691]], "relaxed_in": "r²SCAN", "starting_structure": "a measured one from the Crystallography Open Database"}, "ground_state": {"method": "r²SCAN", "program": "our DFT code", "energy_above_hull_meV_per_atom": 0, "magnetic_order": "none"}, "notes_on_the_results": {"notes": ["The highest energy at which Rb 4p holds most of the states is −6.07 eV, and the next band begins 3.65 eV above that."]}, "run_times": {"this_property": ["Our DFT code, r²SCAN single point with density of states (9 atoms, 150 k-points, 1,452-point k-mesh for the density of states): 8 s on 16 vCPUs (AMD EPYC)."]}}